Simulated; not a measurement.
{"formula": "Nb5GaB2", "space_group": "I4/mcm", "property": "electric field gradients and quadrupole couplings", "method": {"name": "r²SCAN", "program": "dft", "known_error": "In our tests on 74 crystals, 83 quadrupole couplings of various elements lay typically 10% from the measured ones, and within 25% four times in five, though small ones can be far off."}, "notes": ["The gradients are for atoms at rest. Vzz is the tensor's principal value of largest size. A coupling is the size of eQVzz/h, for the isotope's tabulated quadrupole moment Q (Stone, IAEA, INDC(NDS)-0833, 2021). A site's number counts its element's sites in the structure's order."], "caution": "Some of these results are doubtful; see the notes after them.", "values": {"sites": {"Nb1": {"Vzz_1e21_V_per_m2": 5.68, "asymmetry": 0.0, "isotope": "93Nb", "quadrupole_coupling_size_MHz": 43.9, "highest_NQR_line_MHz": 7.32}, "Nb2": {"Vzz_1e21_V_per_m2": -4.92, "asymmetry": 0.34, "isotope": "93Nb", "quadrupole_coupling_size_MHz": 38.1, "highest_NQR_line_MHz": 6.28}, "Ga": {"Vzz_1e21_V_per_m2": 0.99, "asymmetry": 0.0, "Vzz_axis": "along c (towards a neighbouring Nb)", "isotope": "69Ga", "quadrupole_coupling_size_MHz": 4.11, "highest_NQR_line_MHz": 2.06}, "B": {"Vzz_1e21_V_per_m2": 0.58, "asymmetry": 0.18, "isotope": "11B", "quadrupole_coupling_size_MHz": 0.572, "highest_NQR_line_MHz": 0.287}}}, "structure": {"cell": {"a": 6.282, "c": 11.769}, "sites": [["Nb", "4c", 0, 0, 0], ["Nb", "16l", 0.1707, 0.6707, 0.1339], ["Ga", "4a", 0, 0, 0.25], ["B", "8h", 0.387, 0.887, 0]], "relaxed_in": "r²SCAN", "starting_structure": "a calculated one from the Alexandria database"}, "ground_state": {"method": "r²SCAN", "program": "dft", "energy_above_hull_meV_per_atom": 18, "magnetic_order": "none"}, "notes_on_the_results": {"notes": ["By Löwdin's projections, Ga's p orbital along the axis of Vzz holds 0.87 electrons, and the two across it 0.89 each on average. These counts move charge from anions to cations, so they compare only between sites with like neighbours, and to about 0.03 electron. In our tests an imbalance of under 0.2 electron followed the gradient poorly.", "At Nb1, Nb2 and B, a coarser mesh of k-points may change the gradient by up to a quarter, or by 0.04 × 10²¹ V/m² where it is small."]}, "run_times": {"this_property": ["r²SCAN single point with electric field gradients (16 atoms, 800 k-points): 12 s on 16 vCPUs (AMD EPYC).", "r²SCAN single point with electric field gradients (16 atoms, 432 k-points): 23 s on 4 vCPUs (AMD EPYC).", "r²SCAN single point (16 atoms, 432 k-points): 33 s on 4 vCPUs (AMD EPYC).", "Together these used 6.9 vCPU-minutes."]}}